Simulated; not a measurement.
{"formula": "BiSeI", "space_group": "Pnma", "property": "relaxed structure and ground state", "method": {"name": "AM05", "program": "VASP 6.6.1", "in_general": "The crystal is relaxed with density functional theory in VASP, a plane-wave PAW code, using AM05, a GGA functional, with spin. DFT starts from a learned potential's guess (PET-MAD or PET-OMat) where that lies near the starting structure, and from the starting structure too where the guess goes far. A few collinear magnetic orders are tried wherever a moment survives, and the relaxation keeps the starting symmetry unless such an order lowers it. All this is at 0 K, for perfectly ordered crystals, without zero-point energy, spin–orbit coupling, a Hubbard U or long-range dispersion forces. VASP gives the energies, forces and stresses, and our own optimiser moves the atoms and the cell, with the stress corrected for the finite cutoff.", "caveats": ["Spin–orbit coupling, which is left out, may narrow or close this gap. In our tests on 266 insulators with bismuth, pooled over methods from PBE and r²SCAN to hybrids and G₀W₀, it took 0.45 eV off the gap in the median, and up to 1.7."]}, "structure": {"cell": {"a": 8.595, "b": 4.178, "c": 12.127}, "sites": [["Bi", "4c", 0.1037, 0.25, 0.1231], ["Se", "4c", 0.3169, 0.25, 0.473], ["I", "4c", 0.0545, 0.25, 0.7091]], "relaxed_in": "AM05", "starting_structure": "a measured one from the Crystallography Open Database", "before_relaxation": {"space_group": "Pnma", "cell": {"a": 8.697, "b": 4.221, "c": 10.574}, "sites": [["Bi", "4c", 0.1285, 0.25, 0.1275], ["Se", "4c", 0.3306, 0.25, 0.4485], ["I", "4c", 0.0149, 0.25, 0.6718]]}}, "values": {"volume_Å3_per_atom": 36.29, "density_g_per_cm3": 6.33, "formation_energy_eV_per_atom": -0.408, "band_gap_eV": 1.52, "least_direct_gap_eV": 1.57, "magnetic_order": "none"}, "measured": ["Measured at an unlisted temperature: a = 8.697 Å, b = 4.221 Å and c = 10.574 Å (Braun and DiSalvo, Acta Crystallographica C, 2000; COD 2010577). The relaxed volume is 12.2% larger. In the measured cell, the relaxed fractional coordinates put every atom within 0.53 Å of its measured place."], "notes_on_the_results": {"notes": ["Relaxed BiSeI: space group Pnma, 12 atoms in the primitive cell, 36.29 Å³ per atom, 6.33 g/cm³", "Neighbours: Bi has 3 Se (1 at 2.73 and 2 at 2.85 Å) and 4 I (2 at 3.22 and 2 at 3.75 Å). Se has 3 Bi (1 at 2.73 and 2 at 2.85 Å). I has 4 Bi (2 at 3.22 and 2 at 3.75 Å, the nearest two 81° apart).", "The strongest bonds, judged by their lengths, form chains, and the shortest contact between those is Se–I at 3.64 Å.", "DFT ends in this structure from a learned potential's guess, which lay near the starting structure.", "Formation energy: −0.408 eV per atom, from rhombohedral Bi (space group R-3m), trigonal Se (space group P3_121) and solid I₂ (space group Cmce).", "Magnetism: no moments survive from a start with parallel spins.", "Band gap (AM05): 1.52 eV, indirect, from a point near k = (0, 0, 0.28) to Γ. At their nearest, the two edges' k-points lie 0.14 Å⁻¹ apart. The least direct gap is 1.57 eV, at a point near k = (0.13, 0, 0.21). Spin–orbit coupling, which is left out, may narrow or close this gap. In our tests on 266 insulators with bismuth, pooled over methods from PBE and r²SCAN to hybrids and G₀W₀, it took 0.45 eV off the gap in the median, and up to 1.7. Here k is in the reciprocal axes of the conventional cell."]}, "run_times": {"this_calculation": ["VASP, AM05 single point (12 atoms, 12 k-points, spin-polarised, light settings): 1.7 min on 16 vCPUs (AMD EPYC).", "The learned potential PET-OMat, finite-difference Hessian to precondition DFT's relaxation, 2 runs (12 atoms): 8 s each on 4 vCPUs (AMD EPYC).", "VASP, AM05 relaxation, 2 runs (12 atoms): 4.1 min (12 k-points, 7 steps) and 4.2 min (60 k-points, 5 steps) on 16 vCPUs (AMD EPYC).", "VASP, AM05 single point with band energies (12 atoms, 30 k-points, bands at 136 k-points): 3.9 min on 16 vCPUs (AMD EPYC).", "Together these used 3.7 vCPU-hours."]}}